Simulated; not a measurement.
{"formula": "ScB2", "space_group": "P6/mmm", "property": "the elastic constants, and the bulk, shear and Young's moduli", "method": {"name": "small strains, starting from the crystal as relaxed in revTPSS", "program": "VASP 6.6.1", "run_in": "revTPSS", "as_run": ["VASP strained the relaxed crystal, in revTPSS."], "in_general": "The cell is strained slightly along each independent direction, its atoms are relaxed, and the elastic constants are read from the stresses, in the ground state's own method and magnetic order. The moduli are Hill's means for a dense polycrystal at 0 K. They say how a perfect crystal gives at first, and nothing of when it yields or breaks. Our DFT code, VASP or ABINIT gives the forces and stresses, and our own scripts fit the constants to them. Outside our DFT code they also relax the atoms, and they correct VASP's stress for its cutoff."}, "notes": ["VASP strained the relaxed crystal, in revTPSS."], "structure": {"cell": {"a": 3.132, "c": 3.493}, "sites": [["Sc", "1a", 0, 0, 0], ["B", "2d", "1/3", "2/3", 0.5]], "relaxed_in": "revTPSS", "starting_structure": "a measured one from the Crystallography Open Database"}, "values": {"bulk_modulus_in_GPa": 199, "shear_modulus_in_GPa": 207, "Young's_modulus_in_GPa": 461}, "notes_on_the_results": {"notes": ["Elastic constants in GPa (atoms relaxed under strains of about 2%, x along a and y in the plane of a and b): C₁₁ = 515, C₁₂ = 48.0, C₁₃ = 72.7, C₃₃ = 387, C₄₄ = 200.", "A polycrystal, by Hill's mean: bulk modulus 199 GPa, shear modulus 207 GPa, Young's modulus 461 GPa, Poisson's ratio 0.11."]}, "run_times": {"this_calculation": ["The learned potential PET-OMat, finite-difference Hessian to precondition DFT's relaxation, 4 runs (3 atoms): 1 to 13 s each on 4 vCPUs (AMD EPYC), summing to 27 s.", "VASP, revTPSS relaxation in a fixed cell for the elastic constants, 4 runs (3 atoms, 11,109 k-points): from 41 s (1 step) to 6.7 min (2 steps) on 16 vCPUs (AMD EPYC), summing to 14 min.", "Together these used 3.8 vCPU-hours."]}}